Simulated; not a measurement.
{"reaction": "[Ce(H₂O)₈]³⁺ + C₃H₆NO₂⁻ ⇌ [Ce(C₃H₆NO₂)(H₂O)₇]²⁺ + H₂O", "what": "Binding of C₃H₆NO₂⁻, to give Ce(III) with 1 × L-alaninate, at a net charge of +2", "ligand": {"name": "L-alaninate", "as_a_neutral_molecule": "C₃H₇NO₂", "SMILES_without_its_movable_protons,_and_with_its_donors_numbered": "[NH2:1][C@@H](C)C([O-:2])=[O:3]"}, "about": "An equilibrium in water at 25 °C and infinite dilution, of the sort that decides what wet etches, cleans and polishes dissolve and keep in solution. A complex here has one central atom, and is given in its lowest form found, with whatever number of bound waters that has. Ions and ligands are crossed to fill series, so many of these species would really precipitate, polymerise or react further, or form too slowly to be seen, and none of that is considered.", "series": ["Binding of C₃H₆NO₂⁻, to give M(III) with 1 × L-alaninate, at a net charge of +2", "Binding of L, with a charge of −1, to give Ce(III) with 1 × L, at a net charge of +2", "Binding of C₃H₆NO₂⁻, to give Ce(III) with n × L-alaninate, at a net charge of +3 − n"], "method": {"solvent": "There are two models of the water, both inside a continuum. The fuller one gives each solute 12 explicit outer waters, beyond any that are bound to its centre. The other has no outer waters. The continuum has no hydrogen bonds, and hydrates small or highly charged ions too weakly, so without outer waters a reaction that neutralises charge is often too favourable by many powers of ten.", "structures": "The learned potential OrbMol-v2, with a cheap continuum and corrections from DFT, searched the number of bound waters, the donors, the protons' places, the shape and the conformation. The lowest forms were then relaxed in B3LYP-D4 by PySCF, in C-PCM water with SMD's radii, with def2-SVP on H to F, def2-TZVP on heavier atoms (less the main groups' f functions), and diffuse functions on N, chalcogens and halogens. They were ranked by their free energy in ωB97M-V, the main method, less 8 kJ/mol for each bound water, which is our estimate of its gain from outer waters. The lowest was given outer waters, as were any close second and any likely form with one or two more bound waters, which may last only among outer ones. The lowest of those was then taken, by that method and the potential's vibrations, or by DFT's own where those were in doubt. It's used in every method. The model with no outer waters uses the form from which that cluster was begun, which needn't be its own lowest. Except under its clusters, a species is described below as it is with no outer waters.", "outer_waters": "The learned potential searched about 250 arrangements of the outer waters on that form, and B3LYP-D4 relaxed the whole of the likeliest cluster in which the solute keeps its protons and ligands. Its vibrations are from one-sided differences of DFT's forces, less the potential's estimate of their anharmonic error. A solute X has the chemical potential of X(H₂O)₁₂, less that of (H₂O)₁₂ at a twelfth of the liquid's concentration. One minimum so stands for the liquid's many arrangements. Bound waters may come off as it relaxes, which leaves more than 12 outer ones, and those further ones are subtracted at water's own chemical potential. The solute's conformation isn't searched again among the waters, so it may keep an inner hydrogen bond that they would really open. A free ligand, or an ion with only water's ligands, usually has the mean of two or three independent searches. Any CCSD(T) value with outer waters is ωB97M-V's, plus what CCSD(T) changes in the reaction without them, in which each proton is for this counted as H₃O⁺ less H₂O. There is none if a species has another form among the waters.", "free_energies": "All methods share the terms for nuclear motion: a rigid rotor with B3LYP-D4's unscaled harmonic vibrations, from differences of its forces, with Grimme's free-rotor entropy for modes under about 100 cm⁻¹. Small imaginary wavenumbers, which waters' nearly free turns often give, count as real. The terms include the spin's multiplicity and the symmetry number, which for a complex and its clusters is that of its donors on the nearest ideal polyhedron, halved if it's chiral and its ligand isn't. A linear complex has the whole molecule's, if that is larger. Other forms, conformers and orbital degeneracy aren't counted. Solutes are at 1 mol/L, and water is the pure liquid.", "stand_ins": "So it searched again, with a closed-shell element standing in for the centre, for the forms and outer waters of [Ce(H₂O)₈]³⁺, and for the forms and outer waters of [Ce(C₃H₆NO₂)(H₂O)₇]²⁺. DFT relaxed both results with the real element, and the second was taken if it was clearly lower or a new form.", "energies": "Final energies are single points by PySCF, in the def2-TZVPD basis with density fitting, in SMD's continuum of water at 25 °C, with SMD18's radii for Br and I and at least 2 Å for each metal. Elements past Kr have def2's scalar-relativistic core potentials, and there is no other relativity, no spin–orbit coupling and no counterpoise correction. The second continuum is C-PCM, with 1.2 times the van der Waals radii (1.32 Å for H, and at least 2.4 Å for metals) and no surface tensions. The values in a vacuum are on the same structures. There most ions with two or more negative charges don't bind their last electrons, which only the basis holds in. Ce has def2-TZVP, with no diffuse functions. Open shells are unrestricted. Several fillings of the centre's open shell were tried where its levels lie close. ", "water": "With outer waters, a water molecule's chemical potential is the step from (H₂O)₁₂ to (H₂O)₁₃, by the means of about 16 searches of each. Without them, it's that of one molecule in the continuum, at 55.34 mol/L.", "properties": "Charges, spins and Wiberg's bond orders are of ωB97M-V's orbitals in SMD, in intrinsic atomic orbitals that are built on the free atoms' Hartree–Fock orbitals. The frontier levels are that calculation's too, where the lowest empty one is often a diffuse state, and the dipole is about the centre of mass.", "tests": "Of 464 species that were searched again with twice the starts, 13 came out over 14 kJ/mol lower with outer waters, which is 2.5 powers of ten in a constant, and 13 as much higher. The largest fall was 25 kJ/mol. Of 925 searches of outer waters on ions that had several, 1 ended over 25 kJ/mol above their middle one, or the lower of two. Such a stray is left out, but wouldn't be noticed in a complex with a ligand, which nearly always has only one. In 189 reactions with no outer waters, ωB97M-V/def2-QZVPPD was 2.9 kJ/mol from the main method on average (4.2% of their free energies' mean size). In 189 reactions with no outer waters, ωB97M-V by Psi4 was 0.9 kJ/mol from the main method on average (1.3% of their free energies' mean size).", "runs": "The runs below include those on rival forms, whose warnings needn't apply to the forms that are used."}, "results": [{"model": "with 12 outer waters", "equation": "[Ce(H₂O)₈]³⁺ + C₃H₆NO₂⁻ ⇌ [Ce(C₃H₆NO₂)(H₂O)₇]²⁺ + H₂O", "known_error": "Against 553 binding constants that were measured, or follow from measured constants, ωB97M-V's values with 12 outer waters were 2.5 powers of ten off on average (50% of their mean size), with a mean error of +1.8. The other methods' average misses were: PBE0-D3(BJ) 3.3, r²SCAN-D4 2.9, CCSD(T) 2.5 (on 131). Between like-charged cases that differ only in the ion or the ligand, the 2741 changes were off by 67% of their measured mean size, and 92% of the 1754 of a power of ten or more had the right sign. Within one oxidation state, the 2708 changes were off by 67% of their measured mean size, and 92% of the 1736 of a power of ten or more had the right sign. The check of ωB97M-V, whose marks were 2 powers of ten, 50% and 85%, was missed. For the 172 with a ligand that we class, like this one, as binding by two donors, the mean error was +2.3, with a standard deviation of 1.8. For the 51 with this case's charges, the mean error was +0.3, with a standard deviation of 2.1. For the 12 with this ion, the mean error was +1.8, with a standard deviation of 2.0. For the 2 with this ligand, the mean error was +3.1.", "scatter": "Independent searches of one solute's outer waters scatter by about 6 kJ/mol, which here is a standard deviation of about 1.4 in the value.", "log₁₀ K of binding": {"ωB97M-V": 2.5, "PBE0-D3(BJ)": 1.8, "r²SCAN-D4": 1.9}, "agreement": "The 3 methods agree in sign, and span 0.7, or 28% of ωB97M-V's value. They share the structures and the model of the water, whose errors aren't in that spread."}, {"model": "with no outer waters", "equation": "[Ce(H₂O)₈]³⁺ + C₃H₆NO₂⁻ ⇌ [Ce(C₃H₆NO₂)(H₂O)₇]²⁺ + H₂O", "known_error": "Against 553 binding constants that were measured, or follow from measured constants, ωB97M-V's values with no outer waters were 9.3 powers of ten off on average (185% of their mean size), with a mean error of +9.3. The other methods' average misses were: PBE0-D3(BJ) 10.0, r²SCAN-D4 10.1, LC-ωPBE-D3(BJ) 10.4, CCSD(T) 9.1 (on 188). Between like-charged cases that differ only in the ion or the ligand, the 2741 changes were off by 121% of their measured mean size, and 93% of the 1754 of a power of ten or more had the right sign. Within one oxidation state, the 2708 changes were off by 120% of their measured mean size, and 93% of the 1736 of a power of ten or more had the right sign. The check of ωB97M-V, whose marks were 2 powers of ten, 50% and 85%, was missed. For the 172 with a ligand that we class, like this one, as binding by two donors, the mean error was +9.8, with a standard deviation of 4.6. For the 51 with this case's charges, the mean error was +10.5, with a standard deviation of 5.4. For the 12 with this ion, the mean error was +8.8, with a standard deviation of 4.4. For the 2 with this ligand, the mean error was +9.5.", "log₁₀ K of binding": {"ωB97M-V": 9.8, "PBE0-D3(BJ)": 10.0, "r²SCAN-D4": 10.1, "LC-ωPBE-D3(BJ)": 10.2}, "agreement": "The 4 methods agree in sign, and span 0.4, or 4% of ωB97M-V's value. They share the structures and the model of the water, whose errors aren't in that spread.", "in_another_continuum": {"ωB97M-V in C-PCM": 19.5}}], "free_energy's_parts_kJ_per_mol": {"ωB97M-V energy in a vacuum": -1228.4, "ωB97M-V SMD solvation": 1142.4, "B3LYP-D4 nuclear motion, with spin and symmetry": 29.8, "total with no outer waters": -56.2, "ωB97M-V change to the model with outer waters": 42.0, "total with 12 outer waters": -14.1}, "second_search": {"about": "The species were searched again, with twice the starts and other random numbers, and their outer waters once more. The record's other values are the first search's.", "equation": "[Ce(H₂O)₉]³⁺ + C₃H₆NO₂⁻ ⇌ [Ce(C₃H₆NO₂)(H₂O)₇]²⁺ + 2 H₂O", "ωB97M-V's log₁₀ K of binding": {"with 12 outer waters": 5.5, "with no outer waters": 11.0}, "ωB97M-V_free_energy_above_the_first_search's_form_with_no_outer_waters_kJ_per_mol": {"[Ce(H₂O)₈]³⁺": 3.9, "C₃H₆NO₂⁻": -0.2, "[Ce(C₃H₆NO₂)(H₂O)₇]²⁺": -2.7}}, "species": [{"species": "[Ce(H₂O)₈]³⁺", "spin": "doublet", "spins_tried": ["doublet"], "ωB97M-V_⟨S²⟩": 0.75, "coordination_number": 8, "shape": "square antiprismatic", "bonds_to_the_centre": [{"donor": "H₂O", "B3LYP-D4_lengths_Å": [2.553, 2.557, 2.558, 2.562, 2.57, 2.571, 2.587, 2.587], "ωB97M-V_bond_orders": [0.32, 0.32, 0.32, 0.32, 0.31, 0.31, 0.3, 0.3]}], "ωB97M-V_charges_e": {"Ce": 1.59, "H₂O, on average": 0.18}, "ωB97M-V_spin_on_the_centre": 1.0, "most_positive_proton": {"on": "O", "ωB97M-V_charge_e": 0.432, "B3LYP-D4_bond_length_Å": 0.971}, "ωB97M-V_levels_eV": {"highest filled": -9.406, "lowest empty": 0.148}, "ωB97M-V_dipole_D": 0.64, "ωB97M-V_SMD_solvation_energy_kJ_per_mol": -1853.2, "B3LYP-D4_zero_point_energy_kJ_per_mol": 493.0, "symmetry_number": 8, "searched": {"relaxations by the learned potential": 528, "constitutions ranked by DFT": 22, "forms that DFT began to relax": 13}, "other_forms": [{"form": "[Ce(H₂O)₉]³⁺", "spin": "doublet", "shape": "tricapped trigonal prismatic", "donors": {"H₂O": 9}, "free_energy_above_it_with_no_outer_waters_kJ_per_mol": {"ωB97M-V": -2.5, "PBE0-D3(BJ)": 3.0, "r²SCAN-D4": -5.6, "LC-ωPBE-D3(BJ)": 4.5}}, {"form": "[Ce(H₂O)₇]³⁺", "spin": "doublet", "shape": "capped octahedral", "donors": {"H₂O": 7}, "free_energy_above_it_with_no_outer_waters_kJ_per_mol": {"ωB97M-V": 10.2, "PBE0-D3(BJ)": 6.1, "r²SCAN-D4": 14.4, "LC-ωPBE-D3(BJ)": 4.2}}], "forms_compared_with_outer_waters": {"about": "Each is from its own search, and as DFT left it. ", "forms": [{"form": "[Ce(H₂O)₈]³⁺", "spin": "doublet", "shape": "square antiprismatic", "donors": {"H₂O": 8}}, {"form": "[Ce(H₂O)₉]³⁺", "spin": "doublet", "shape": "capped square antiprismatic", "donors": {"H₂O": 9}}]}, "its_clusters_with_outer_waters": [{"hydrogen_bonds_given_to_the_outer_waters": 15, "hydrogen_bonds_taken_from_them": 6, "ωB97M-V_charge_on_them_e": 0.63, "B3LYP-D4_bonds_to_the_centre_Å": {"H₂O": [2.527, 2.54, 2.597, 2.598, 2.6, 2.601, 2.615, 2.618]}, "ωB97M-V_chemical_potential_less_that_with_no_outer_waters_kJ_per_mol": -4.1}, {"hydrogen_bonds_given_to_the_outer_waters": 15, "hydrogen_bonds_taken_from_them": 2, "ωB97M-V_charge_on_them_e": 0.85, "B3LYP-D4_bonds_to_the_centre_Å": {"H₂O": [2.527, 2.531, 2.538, 2.554, 2.568, 2.568, 2.625, 2.665]}, "ωB97M-V_chemical_potential_less_that_with_no_outer_waters_kJ_per_mol": -20.2}]}, {"species": "C₃H₆NO₂⁻", "spin": "singlet", "most_positive_proton": {"on": "N", "ωB97M-V_charge_e": 0.291, "B3LYP-D4_bond_length_Å": 1.022}, "ωB97M-V_most_negative_donor's_charge_e": -0.79, "ωB97M-V_levels_eV": {"highest filled": -9.095, "lowest empty": 1.22}, "ωB97M-V_dipole_D": 9.44, "ωB97M-V_SMD_solvation_energy_kJ_per_mol": -305.9, "B3LYP-D4_zero_point_energy_kJ_per_mol": 247.6, "symmetry_number": 1, "searched": {"relaxations by the learned potential": 176, "constitutions ranked by DFT": 1, "forms that DFT began to relax": 3}, "its_clusters_with_outer_waters": [{"hydrogen_bonds_given_to_the_outer_waters": 0, "hydrogen_bonds_taken_from_them": 6, "ωB97M-V_charge_on_them_e": -0.46, "ωB97M-V_chemical_potential_less_that_with_no_outer_waters_kJ_per_mol": -16.1}, {"hydrogen_bonds_given_to_the_outer_waters": 0, "hydrogen_bonds_taken_from_them": 7, "ωB97M-V_charge_on_them_e": -0.47, "ωB97M-V_chemical_potential_less_that_with_no_outer_waters_kJ_per_mol": -20.1}, {"hydrogen_bonds_given_to_the_outer_waters": 0, "hydrogen_bonds_taken_from_them": 5, "ωB97M-V_charge_on_them_e": -0.43, "ωB97M-V_chemical_potential_less_that_with_no_outer_waters_kJ_per_mol": -13.7}]}, {"species": "[Ce(C₃H₆NO₂)(H₂O)₇]²⁺", "spin": "doublet", "spins_tried": ["doublet"], "ωB97M-V_⟨S²⟩": 0.75, "coordination_number": 9, "shape": "capped square antiprismatic", "bonds_to_the_centre": [{"donor": "carboxyl O of C₃H₆NO₂", "B3LYP-D4_lengths_Å": [2.436], "ωB97M-V_bond_orders": [0.44]}, {"donor": "amine N of C₃H₆NO₂", "B3LYP-D4_lengths_Å": [2.651], "ωB97M-V_bond_orders": [0.34]}, {"donor": "H₂O", "B3LYP-D4_lengths_Å": [2.596, 2.603, 2.615, 2.626, 2.639, 2.652, 2.656], "ωB97M-V_bond_orders": [0.29, 0.29, 0.28, 0.28, 0.27, 0.26, 0.27]}], "ωB97M-V_charges_e": {"Ce": 1.43, "C₃H₆NO₂": -0.52, "H₂O, on average": 0.16}, "ωB97M-V_spin_on_the_centre": 1.01, "most_positive_proton": {"on": "O", "ωB97M-V_charge_e": 0.428, "B3LYP-D4_bond_length_Å": 0.97}, "ωB97M-V_levels_eV": {"highest filled": -8.904, "lowest empty": 0.278}, "ωB97M-V_dipole_D": 19.14, "ωB97M-V_SMD_solvation_energy_kJ_per_mol": -985.9, "B3LYP-D4_zero_point_energy_kJ_per_mol": 688.9, "symmetry_number": 1, "searched": {"relaxations by the learned potential": 1060, "constitutions ranked by DFT": 145, "forms that DFT began to relax": 32}, "other_forms": [{"form": "[Ce(C₃H₆NO₂)(H₂O)₈]²⁺", "spin": "doublet", "shape": "tricapped trigonal prismatic", "donors": {"carboxyl O of C₃H₆NO₂": 1, "H₂O": 8}, "free_energy_above_it_with_no_outer_waters_kJ_per_mol": {"ωB97M-V": 19.9, "PBE0-D3(BJ)": 18.6, "r²SCAN-D4": 11.0, "LC-ωPBE-D3(BJ)": 25.8}}, {"form": "[Ce(C₃H₆NO₂)(H₂O)₇]²⁺", "spin": "doublet", "shape": "dodecahedral", "donors": {"carboxyl O of C₃H₆NO₂": 1, "H₂O": 7}, "free_energy_above_it_with_no_outer_waters_kJ_per_mol": {"ωB97M-V": 13.9, "PBE0-D3(BJ)": 7.5, "r²SCAN-D4": 5.3, "LC-ωPBE-D3(BJ)": 13.7}}], "B3LYP-D4_harmonic_wavenumbers_cm⁻¹": "14 35 44 45 55 65 71 80 83 89 92 98 99 104 114 122 124 129 135 143 151 157 163 170 180 200 210 212 218 230 237 250 257 262 283 296 301 303 304 308 332 363 375 378 380 388 394 402 413 471 500 553 686 770 858 930 989 1020 1078 1141 1229 1330 1356 1374 1412 1440 1464 1553 1560 1563 1563 1565 1570 1583 1594 1610 3035 3053 3120 3137 3480 3552 3753 3755 3756 3758 3759 3761 3763 3833 3835 3836 3838 3838 3841 3843", "B3LYP-D4_atoms_Å": "Ce 0.000 0.000 0.000; N -1.639 -1.726 1.167; C -0.977 -2.993 1.523; C -0.990 -3.954 0.331; C 0.477 -2.716 1.941; O 1.021 -1.662 1.459; O 1.059 -3.534 2.678; H -1.927 -1.232 2.015; H -2.497 -1.910 0.644; H -1.480 -3.478 2.376; H -0.454 -3.518 -0.527; H -0.508 -4.905 0.598; H -2.027 -4.164 0.027; O -0.267 0.856 2.457; O -1.596 -1.038 -1.809; O 1.432 -1.607 -1.527; O 0.168 2.641 0.221; O 2.484 0.709 0.316; O -2.334 1.135 0.044; O 0.392 1.099 -2.381; H -0.402 3.135 -0.390; H -1.611 -2.007 -1.857; H 1.027 0.608 -2.927; H 1.799 -2.308 -0.964; H 0.298 0.408 3.106; H 3.046 -0.010 0.646; H -2.595 1.578 0.867; H -0.030 1.796 2.508; H 0.739 2.004 -2.340; H 2.933 1.039 -0.478; H -3.093 0.585 -0.207; H -1.385 -0.740 -2.708; H 0.888 -2.073 -2.181; H 1.061 2.992 0.076", "forms_compared_with_outer_waters": {"about": "Each is from its own search, and as DFT left it. Their free energies are by ωB97M-V and B3LYP-D4's vibrations, since the learned potential's were in doubt here.", "forms": [{"form": "[Ce(C₃H₆NO₂)(H₂O)₇]²⁺", "spin": "doublet", "shape": "capped square antiprismatic", "donors": {"amine N of C₃H₆NO₂": 1, "carboxyl O of C₃H₆NO₂": 1, "H₂O": 7}, "free_energy_kJ_per_mol": 0}, {"form": "[Ce(C₃H₆NO₂)(H₂O)₇]²⁺", "spin": "doublet", "shape": "square antiprismatic", "donors": {"carboxyl O of C₃H₆NO₂": 1, "H₂O": 7}, "free_energy_kJ_per_mol": 2}]}, "its_clusters_with_outer_waters": [{"hydrogen_bonds_given_to_the_outer_waters": 14, "hydrogen_bonds_taken_from_them": 7, "ωB97M-V_charge_on_them_e": 0.39, "B3LYP-D4_bonds_to_the_centre_Å": {"carboxyl O of C₃H₆NO₂": [2.461], "amine N of C₃H₆NO₂": [2.686], "H₂O": [2.601, 2.626, 2.628, 2.628, 2.663, 2.709, 2.71]}, "ωB97M-V_chemical_potential_less_that_with_no_outer_waters_kJ_per_mol": 4.2}], "the_first_cluster's_B3LYP-D4_atoms_Å": "Ce 0.000 0.000 0.000; N -1.699 -1.509 1.433; C -1.246 -2.885 1.703; C -1.905 -3.888 0.753; C 0.284 -2.959 1.609; O 0.901 -1.883 1.302; O 0.865 -4.045 1.818; H -1.664 -0.957 2.291; H -2.675 -1.513 1.135; H -1.495 -3.180 2.739; H -1.642 -3.671 -0.292; H -1.584 -4.910 0.995; H -3.000 -3.837 0.857; O 0.044 0.599 2.558; O -1.442 -1.447 -1.611; O 1.537 -1.610 -1.543; O 0.084 2.676 0.423; O 2.522 0.701 0.203; O -2.304 1.186 -0.438; O 0.387 1.110 -2.389; H -0.196 3.165 -0.377; H -2.401 -1.382 -1.418; H 1.345 1.195 -2.572; H 1.993 -2.321 -1.032; H 0.947 0.737 2.937; H 3.006 0.039 0.755; H -2.778 1.579 0.336; H -0.449 1.417 2.776; H -0.019 2.005 -2.404; H 2.916 0.667 -0.699; H -2.952 0.542 -0.801; H -1.348 -1.185 -2.552; H 1.162 -2.073 -2.332; H 0.972 3.008 0.686; O -4.086 -0.856 -1.019; H -4.495 -0.760 -0.120; H -4.809 -0.786 -1.659; O 0.673 -2.824 -3.861; H 0.071 -3.566 -3.695; H 0.090 -2.083 -4.140; O 2.575 1.057 3.548; H 2.752 1.831 2.977; H 3.016 0.306 3.098; O -1.369 2.996 2.686; H -1.166 3.783 3.213; H -0.873 3.088 1.834; O -4.990 -0.356 1.499; H -4.726 -0.983 2.189; H -4.511 0.478 1.708; O 2.819 -3.694 -0.197; H 2.854 -4.497 -0.738; H 2.226 -3.919 0.557; O 3.070 0.417 -2.448; H 3.878 0.260 -2.958; H 2.657 -0.467 -2.276; O -1.243 3.231 -1.931; H -1.857 2.580 -1.518; H -1.782 3.860 -2.432; O -3.717 2.106 1.729; H -4.324 2.839 1.546; H -2.948 2.504 2.211; O -0.819 -0.544 -4.163; H -1.425 -0.119 -4.787; H -0.365 0.177 -3.662; O 3.372 -1.144 1.997; H 2.522 -1.610 1.783; H 4.083 -1.790 1.881; O 2.613 3.057 1.462; H 2.762 2.238 0.923; H 3.299 3.686 1.193"}], "run_times": ["a search by a learned potential (OrbMol-v2, with a cheap continuum), with single points by B3LYP-D4 in C-PCM water in PySCF, 3 runs (3 to 31 atoms): 18 to 640 s each on 8 vCPUs (AMD EPYC).", "relaxation of the likeliest forms by B3LYP-D4 in C-PCM water, in PySCF, 16 runs (28 to 37 atoms): 551 to 7,199 s each on 16 vCPUs (AMD EPYC, Intel Xeon).", "a search by a learned potential (OrbMol-v2, with a cheap continuum), with single points and forces by B3LYP-D4 in C-PCM water in PySCF (31 atoms): 680 s on 8 vCPUs (AMD EPYC).", "a search by a learned potential (OrbMol-v2, with a cheap continuum and a closed-shell stand-in for the centre), with single points by B3LYP-D4 in C-PCM water in PySCF (28 atoms): 506 s on 8 vCPUs (AMD EPYC).", "a search by a learned potential (OrbMol-v2, with a cheap continuum and a closed-shell stand-in for the centre), with single points and forces by B3LYP-D4 in C-PCM water in PySCF (28 atoms): 740 s on 8 vCPUs (AMD EPYC).", "relaxation of the likeliest forms by B3LYP-D4 in C-PCM water, in PySCF (19 atoms): 372 s on 8 vCPUs (AMD EPYC).", "relaxation of the likeliest forms by B3LYP-D4 in C-PCM water, in PySCF, 3 runs (3 to 12 atoms): 17 to 143 s each on 4 vCPUs (AMD EPYC, Intel Xeon).", "vibrations by B3LYP-D4 in C-PCM water, in PySCF, 3 runs (3 to 12 atoms): 5 to 163 s each on 4 vCPUs (AMD EPYC, Intel Xeon).", "def2-TZVPD single points in PySCF, in four functionals in SMD water, and in ωB97M-V also in C-PCM and a vacuum, 12 runs (3 to 25 atoms): 11 to 1,264 s each on 4 vCPUs (AMD EPYC, Intel Xeon).", "def2-TZVPD single points in PySCF, in four functionals in SMD water, and in ωB97M-V also in C-PCM and a vacuum, 28 runs (28 to 37 atoms): 748 to 2,586 s each on 8 vCPUs (AMD EPYC, Intel Xeon).", "vibrations by B3LYP-D4 in C-PCM water, in PySCF, 14 runs (28 to 37 atoms): 749 to 1,711 s each on 32 vCPUs (AMD EPYC, Intel Xeon).", "vibrations by B3LYP-D4 in C-PCM water, in PySCF, 4 runs (22 to 25 atoms): 736 to 1,107 s each on 16 vCPUs (AMD EPYC, Intel Xeon).", "a search of outer waters by a learned potential (OrbMol-v2, with a cheap continuum), 14 runs (48 to 73 atoms): 767 to 2,284 s each on 32 vCPUs (AMD EPYC, Intel Xeon).", "relaxation with outer waters by B3LYP-D4 in C-PCM water, in PySCF, 20 runs (61 to 73 atoms): 1,119 to 4,827 s each on 32 vCPUs (AMD EPYC, Intel Xeon).", "a search of outer waters by a learned potential (OrbMol-v2, with a cheap continuum), with a closed-shell stand-in for the centre, 10 runs (61 to 73 atoms): 1,152 to 3,123 s each on 32 vCPUs (AMD EPYC, Intel Xeon).", "def2-TZVPD single points in PySCF, in three functionals in SMD water, 6 runs (61 to 64 atoms): 1,321 to 1,954 s each on 32 vCPUs (AMD EPYC, Intel Xeon).", "vibrations with outer waters by B3LYP-D4 in C-PCM water, in PySCF, 45 runs (48 to 73 atoms): 1,630 to 6,864 s each on 32 vCPUs (AMD EPYC, Intel Xeon).", "relaxation with outer waters by B3LYP-D4 in C-PCM water, in PySCF, 4 runs (48 atoms): 625 to 935 s each on 16 vCPUs (AMD EPYC).", "def2-TZVPD single points in PySCF, in three functionals in SMD water, 4 runs (48 atoms): 657 to 762 s each on 16 vCPUs (AMD EPYC, Intel Xeon).", "a search by a learned potential (OrbMol-v2, with a cheap continuum), with single points by B3LYP-D4 in C-PCM water in PySCF, 6 runs (12 to 37 atoms): 67 to 3,782 s each on 16 vCPUs (AMD EPYC, Intel Xeon).", "a search by a learned potential (OrbMol-v2, with a cheap continuum), with single points and forces by B3LYP-D4 in C-PCM water in PySCF, 3 runs (31 to 37 atoms): 480 to 3,725 s each on 16 vCPUs (AMD EPYC).", "a search by a learned potential (OrbMol-v2, with a cheap continuum and a closed-shell stand-in for the centre), with single points by B3LYP-D4 in C-PCM water in PySCF, 3 runs (28 to 40 atoms): 584 to 3,880 s each on 16 vCPUs (AMD EPYC, Intel Xeon).", "a search by a learned potential (OrbMol-v2, with a cheap continuum and a closed-shell stand-in for the centre), with single points and forces by B3LYP-D4 in C-PCM water in PySCF, 3 runs (31 to 37 atoms): 881 to 4,502 s each on 16 vCPUs (AMD EPYC, Intel Xeon).", "def2-TZVPD single points in PySCF, in three functionals in SMD water, 4 runs (70 to 73 atoms): 1,524 to 1,793 s each on 60 vCPUs (Intel Xeon)."]}